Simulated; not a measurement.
{"series": "Ne through sheets with one metal vacancy", "what_changes": "the sheet", "about": "These values are gathered from the members' own records, and the series may have further members that aren't given here. A pair of members is compared in the methods that have both. The methods disagree on it if two put it in opposite orders, each by more than any stated margin, and it's otherwise too close to tell if one is within that margin. Signs are counted likewise. A percentage is null where the mean size is within the margin. Agreement between methods doesn't show that they're right.", "quantities": [{"quantity": "the highest saddle on the lowest way through that was found, over the free gas and the empty sheet (negative where it's no barrier to a molecule that comes from the gas), in eV", "methods_and_checks": ["Plane-wave PAW DFT in VASP 6.6.1, on a neutral, free-standing sheet. r²SCAN+rVV10 (in TaS₂ and NbS₂, rev-vdW-DF2) relaxed the minima and paths, which the learned potential PET-MAD-S 1.6 proposed, and the other functionals are single points at its structures. Energies are static, with no zero-point terms. This kind missed four of its five marks against measurements, in r²SCAN+rVV10, one of them only for want of two rates. The barriers out of bilayer silica's cage for Ar, Kr and Xe are 1% under, 11% over and 22% over those that we infer from release temperatures on Ru (Zhong et al., Adv. Funct. Mater. 29, 1806583), so their rise from Ar to Xe is 57% too steep. Ten wells on graphene are 19% deeper in all than values scaled from graphite's, and neon's twice as deep. Three wells' heights are within 4%. Of twelve measured limits on rates through perfect sheets, ten are met, and for two we have no rate. We found no measured barrier for a known vacancy, boundary or hole, so those are unchecked. The search can miss a lower path or minimum. Eight random cases were searched again, harder and from another seed: seven gave the same within 2 meV, and one a top 16% higher. In cells 1.8 times as large, three cases on graphene and h-BN had tops and wells within 7%. The other functionals are at the main one's lattice constant, so part of their spread is strain. In graphene and h-BN, RPBE gains about 0.8 eV for each Å by which the sheet's bonds lengthen in all, which can be most of a low barrier, and rev-vdW-DF2 a third of that. On the chalcogenides that turns the relaxations' noise into up to 0.01 eV, or all of helium's well. "], "members": [{"member": "monolayer 1H-MoSe₂", "note": "In r²SCAN+rVV10 the cell's moment at the top isn't that of the empty sheet and the free gas, so the top and any rate assume that the spin changes freely on the way. 1 of the proposed minima didn't relax in DFT, and could be lower.", "r²SCAN+rVV10": 2.35, "HSE06+D3(BJ)": 2.32, "rev-vdW-DF2": 2.28, "RPBE+D3(0)": 2.62}, {"member": "monolayer 1H-MoS₂", "r²SCAN+rVV10": 2.37, "HSE06+D3(BJ)": 2.23, "rev-vdW-DF2": 2.39, "RPBE+D3(0)": 2.68}], "agreement": {"margin": 0.05, "all methods": {"on_each_member's_sign": {"agree": 2, "disagree": 0}, "on_each_pair's_order": {"agree": 0, "disagree": 1}}, "HSE06+D3(BJ) against r²SCAN+rVV10": {"on_each_member's_sign": {"agree": 2, "disagree": 0}, "on_each_pair's_order": {"agree": 0, "disagree": 0, "too_close_to_tell": 1}, "mean_difference": -0.085, "mean_absolute_difference_as_percent_of_the_mean_size": 3.6, "mean_absolute_difference_in_changes_between_members_as_percent_of_their_mean_size": null}, "rev-vdW-DF2 against r²SCAN+rVV10": {"on_each_member's_sign": {"agree": 2, "disagree": 0}, "on_each_pair's_order": {"agree": 0, "disagree": 0, "too_close_to_tell": 1}, "mean_difference": -0.025, "mean_absolute_difference_as_percent_of_the_mean_size": 1.9, "mean_absolute_difference_in_changes_between_members_as_percent_of_their_mean_size": null}, "RPBE+D3(0) against r²SCAN+rVV10": {"on_each_member's_sign": {"agree": 2, "disagree": 0}, "on_each_pair's_order": {"agree": 0, "disagree": 0, "too_close_to_tell": 1}, "mean_difference": 0.29, "mean_absolute_difference_as_percent_of_the_mean_size": 12.3, "mean_absolute_difference_in_changes_between_members_as_percent_of_their_mean_size": null}}}, {"quantity": "the lowest unbonded minimum that was found at the opening before any hump of the way through, from above, over the free gas and the empty sheet (negative where it binds), in eV", "methods_and_checks": ["Plane-wave PAW DFT in VASP 6.6.1, on a neutral, free-standing sheet. r²SCAN+rVV10 (in TaS₂ and NbS₂, rev-vdW-DF2) relaxed the minima and paths, which the learned potential PET-MAD-S 1.6 proposed, and the other functionals are single points at its structures. Energies are static, with no zero-point terms. This kind missed four of its five marks against measurements, in r²SCAN+rVV10, one of them only for want of two rates. The barriers out of bilayer silica's cage for Ar, Kr and Xe are 1% under, 11% over and 22% over those that we infer from release temperatures on Ru (Zhong et al., Adv. Funct. Mater. 29, 1806583), so their rise from Ar to Xe is 57% too steep. Ten wells on graphene are 19% deeper in all than values scaled from graphite's, and neon's twice as deep. Three wells' heights are within 4%. Of twelve measured limits on rates through perfect sheets, ten are met, and for two we have no rate. We found no measured barrier for a known vacancy, boundary or hole, so those are unchecked. The search can miss a lower path or minimum. Eight random cases were searched again, harder and from another seed: seven gave the same within 2 meV, and one a top 16% higher. In cells 1.8 times as large, three cases on graphene and h-BN had tops and wells within 7%. The other functionals are at the main one's lattice constant, so part of their spread is strain. In graphene and h-BN, RPBE gains about 0.8 eV for each Å by which the sheet's bonds lengthen in all, which can be most of a low barrier, and rev-vdW-DF2 a third of that. On the chalcogenides that turns the relaxations' noise into up to 0.01 eV, or all of helium's well. "], "members": [{"member": "monolayer 1H-MoSe₂", "r²SCAN+rVV10": -0.05, "HSE06+D3(BJ)": -0.044, "rev-vdW-DF2": -0.032, "RPBE+D3(0)": -0.036}, {"member": "monolayer 1H-MoS₂", "r²SCAN+rVV10": -0.053, "HSE06+D3(BJ)": -0.048, "rev-vdW-DF2": -0.035, "RPBE+D3(0)": -0.035}], "agreement": {"margin": 0.02, "all methods": {"on_each_member's_sign": {"agree": 2, "disagree": 0}, "on_each_pair's_order": {"agree": 0, "disagree": 0, "too_close_to_tell": 1}}, "HSE06+D3(BJ) against r²SCAN+rVV10": {"on_each_member's_sign": {"agree": 2, "disagree": 0}, "on_each_pair's_order": {"agree": 0, "disagree": 0, "too_close_to_tell": 1}, "mean_difference": 0.0055, "mean_absolute_difference_as_percent_of_the_mean_size": 10.7, "mean_absolute_difference_in_changes_between_members_as_percent_of_their_mean_size": null}, "rev-vdW-DF2 against r²SCAN+rVV10": {"on_each_member's_sign": {"agree": 2, "disagree": 0}, "on_each_pair's_order": {"agree": 0, "disagree": 0, "too_close_to_tell": 1}, "mean_difference": 0.018, "mean_absolute_difference_as_percent_of_the_mean_size": 35.0, "mean_absolute_difference_in_changes_between_members_as_percent_of_their_mean_size": null}, "RPBE+D3(0) against r²SCAN+rVV10": {"on_each_member's_sign": {"agree": 2, "disagree": 0}, "on_each_pair's_order": {"agree": 0, "disagree": 0, "too_close_to_tell": 1}, "mean_difference": 0.016, "mean_absolute_difference_as_percent_of_the_mean_size": 31.1, "mean_absolute_difference_in_changes_between_members_as_percent_of_their_mean_size": null}}}]}